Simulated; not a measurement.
{"formula": "Fe2TiAl", "space_group": "Fm-3m", "property": "Raman spectrum", "method": {"name": "harmonic modes at Γ, from force constants by displacements in r²SCAN", "program": "The DFT code, with our own scripts for the modes and their symmetries", "known_error": "In our tests on 8 metals, half of 23 measured Raman lines were met within 2.1%, but three were 13 to 15% off."}, "notes": ["The lines' areas aren't calculated.", "The magnetic order has less symmetry than the atoms, and the modes are averaged over its domains, so any splitting that it causes is left out.", "Scattering by magnons is left out.", "The k-points can move a metal's low modes far: in our tests a denser mesh raised one by half in one metal, and made a large imaginary one real in another.", "The remaining notes are on the crystal's structure and ground state.", "r²SCAN puts the magnetic metals Cr, Fe and Co too low in energy beside many of their compounds, so one that has been made can seem unstable, most of all where that element is among its competing phases.", "r²SCAN can give a metal moments that are too large, or that the real one lacks, and can choose the wrong order."], "caution": "Some of these results are doubtful; see the notes after them.", "structure": {"cell": {"a": 5.828}, "sites": [["Fe", "8c", 0.25, 0.25, 0.25], ["Ti", "4a", 0, 0, 0], ["Al", "4b", 0.5, 0.5, 0.5]], "relaxed_in": "r²SCAN", "starting_structure": "a calculated one from the Materials Project"}, "values": {"lines_allowed_by_symmetry": 1, "strongest_line_cm-1": 239, "strongest_line_percent_of_area": null, "strongest_line_efficiency_1e-9_per_cm_per_sr": null, "total_efficiency_1e-9_per_cm_per_sr": null, "lines": [{"frequency_cm-1": 239, "symmetry": "T2g", "kinetic_energy_and_motion": "Fe 100%"}], "optical_modes_by_where_symmetry_allows_them": {"Raman": "T2g", "infrared": "2T1u"}}, "ground_state": {"method": "r²SCAN", "program": "dft", "energy_above_hull_meV_per_atom": 40, "magnetic_order": "ferrimagnetic"}, "notes_on_the_results": {"notes": ["In r²SCAN the crystal has no gap, so any laser would be in resonance.", "Its stability wasn't tested further by a spectrum from frozen waves.", "The remaining notes are on the crystal's structure and ground state.", "In its magnetic order, a distortion strains the crystal by up to 0.9% and shifts atoms by up to 0.07 Å, which is averaged out in the structure that is given."]}, "run_times": {"this_property": ["r²SCAN finite-difference Γ-point phonons with their ground state (16 atoms, 432 k-points, spin-polarised): 56 min on 16 vCPUs (AMD EPYC)."]}}